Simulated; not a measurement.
{"formula": "Ba2PdPtIn4", "space_group": "Amm2", "property": "electric field gradients and quadrupole couplings", "method": {"name": "r²SCAN", "program": "our DFT code", "known_error": "These runs use's own PAW data, which differ from the ground state's."}, "notes": ["The gradients are for atoms at rest. Vzz is the tensor's principal value of largest size. A coupling is the size of eQVzz/h, for the isotope's tabulated quadrupole moment Q (Stone, IAEA, INDC(NDS)-0833, 2021). A site's number counts its element's sites in the structure's order.", "Spin–orbit coupling is left out, which can move the gradients at and beside Pt and In. In our tests it moved some heavy elements' by next to nothing, and Bi's in Bi₂Se₃ by over half.", "We haven't compared a gradient at Pt with measurement, so the known error doesn't cover it."], "caution": "Some of these results are doubtful; see the notes after them.", "values": {"sites": {"Ba1": {"Vzz_1e21_V_per_m2": 9.7, "asymmetry": 0.5, "isotope": "137Ba", "quadrupole_coupling_size_MHz": 55.4, "highest_NQR_line_MHz": 28.8}, "Ba2": {"Vzz_1e21_V_per_m2": 11.6, "asymmetry": 0.8, "isotope": "137Ba", "quadrupole_coupling_size_MHz": 66.4, "highest_NQR_line_MHz": 36.6}, "Pd": {"Vzz_1e21_V_per_m2": 7.2, "asymmetry": 0.02, "isotope": "105Pd", "quadrupole_coupling_size_MHz": 115, "highest_NQR_line_MHz": 34.5}, "Pt": {"Vzz_1e21_V_per_m2": 20.4, "asymmetry": 0.31, "Vzz_axis": "along c"}, "In1": {"Vzz_1e21_V_per_m2": 9.27, "asymmetry": 0.25, "isotope": "115In", "quadrupole_coupling_size_MHz": 173, "highest_NQR_line_MHz": 28.7}, "In2": {"Vzz_1e21_V_per_m2": 9.49, "asymmetry": 0.04, "isotope": "115In", "quadrupole_coupling_size_MHz": 177, "highest_NQR_line_MHz": 29.5}}}, "structure": {"cell": {"a": 8.077, "b": 4.546, "c": 11.853}, "sites": [["Ba", "2a", 0, 0, 0], ["Ba", "2b", 0.5, 0, 0.0973], ["Pd", "2a", 0, 0, 0.2722], ["Pt", "2b", 0.5, 0, 0.8229], ["In", "4c", 0.1933, 0, 0.7152], ["In", "4c", 0.3075, 0, 0.3804]], "relaxed_in": "r²SCAN", "starting_structure": "a calculated one from the Open Quantum Materials Database"}, "ground_state": {"method": "r²SCAN", "program": "our DFT code", "energy_above_hull_meV_per_atom": 3, "magnetic_order": "none"}, "notes_on_the_results": {"notes": ["By Löwdin's projections in our DFT code, Pt's d orbitals hold 9.11 electrons, and dxy + dx²−y² − (dxz + dyz)/2 − dz² is −0.08, with z along the axis of Vzz. These counts move charge from anions to cations, so they compare only between sites with like neighbours, and to about 0.03 electron. A positive imbalance makes Vzz more positive, but uneven p orbitals, which aren't counted, often outweigh it.", "The gradient at Pd and Pt is what is left of large parts that cancel. In our repeats of gradients over 0.3 × 10²¹ V/m² that passed our other checks, our DFT code's and VASP's sizes differed by over a quarter at 3 of 36 sites of Pd.", "At Ba1, Ba2, Pd, In1 and In2, a coarser mesh of k-points may change the gradient by up to a quarter, or by 0.04 × 10²¹ V/m² where it is small.", "Where the asymmetry is near 1, Vzz's sign and axis say little."]}, "run_times": {"this_property": ["Our DFT code, r²SCAN single point with electric field gradients (8 atoms, 1,944 k-points): 2.2 min on 4 vCPUs (Intel Xeon).", "Our DFT code, r²SCAN single point with electric field gradients on a coarser k-mesh as a check (8 atoms, 864 k-points): 48 s on 4 vCPUs (Intel Xeon).", "Our DFT code, r²SCAN single point (8 atoms, 480 k-points): 75 s on 4 vCPUs (AMD EPYC).", "Together these used 17 vCPU-minutes."]}}